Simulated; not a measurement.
{"formula": "Sr2MnFeO6", "space_group": "Fm-3m", "property": "magnetic ordering temperature, exchange couplings and magnons", "method": {"name": "r²SCAN linear response, with a classical Monte Carlo", "program": "The DFT code and UppASD 6.0.2"}, "notes": ["These values belong to the calculated collinear order, which may well not be the real one, and another order would have others.", "The spins are turned slightly, with all the electrons free to relax, and the energy is mapped on E = −Σ J e·e over pairs of unit vectors, so a positive J favours parallel spins.", "The response leaves out the U with which the crystal was relaxed.", "The model leaves out anisotropy, which can hold a collinear order against a small gain.", "The Curie–Weiss temperature is much rougher than an ordering temperature, and can have the wrong sign where couplings compete.", "A coupling's neighbours are the number of such pairs that an atom of its first site has, on average.", "The remaining notes are on the crystal's structure and ground state.", "r²SCAN+U can choose the wrong magnetic order, or give one to a crystal that really has none."], "caution": "Some of these results are doubtful; see the notes after them.", "values": {"curie_temperature_K": null, "mean_field_temperature_K": null, "curie_weiss_temperature_K": 257, "model_keeps_the_order": false, "magnon_bandwidth_meV": null, "mean_spins_with_what_they_induce_μB": {"Mn": 3.27, "Fe": 3.79}, "chief_couplings": [{"pair": "Mn–Fe", "distance_Å": 3.85, "neighbours": 6, "J_meV": 3.5}, {"pair": "Mn–Fe", "distance_Å": 8.6, "neighbours": 24, "J_meV": 0.39}, {"pair": "Mn–Fe", "distance_Å": 11.54, "neighbours": 6, "J_meV": 1.2}, {"pair": "Mn–Fe", "distance_Å": 11.54, "neighbours": 24, "J_meV": 0.0}, {"pair": "Mn–Mn", "distance_Å": 5.44, "neighbours": 12, "J_meV": -2.2}, {"pair": "Mn–Mn", "distance_Å": 7.7, "neighbours": 6, "J_meV": 3.0}, {"pair": "Fe–Fe", "distance_Å": 5.44, "neighbours": 12, "J_meV": -2.2}, {"pair": "Fe–Fe", "distance_Å": 7.7, "neighbours": 6, "J_meV": 14.6}]}, "structure": {"cell": {"a": 7.695}, "sites": [["Sr", "8c", 0.25, 0.25, 0.25], ["Mn", "4a", 0, 0, 0], ["Fe", "4b", 0.5, 0.5, 0.5], ["O", "24e", 0.2482, 0, 0]], "relaxed_in": "r²SCAN+U (U = 1.7 eV on Mn and 2.5 eV on Fe)", "starting_structure": "a calculated one from the Alexandria database"}, "ground_state": {"method": "r²SCAN+U", "program": "dft", "energy_above_hull_meV_per_atom": 26, "magnetic_order": "ferromagnetic"}, "notes_on_the_results": {"notes": ["An oxide or a halide without a gap is often a false metal, whose couplings can be far from the real crystal's.", "In this calculation it is a metal. The moment on O (0.11 μB) counts as induced, and not as a spin. Induced moments are by Hirshfeld's partitioning.", "All of one atom's couplings add up to: Mn +29.0, Fe +95.1 meV. The model fades them out between 12 and 24 Å, and each sum is of the faded ones, though the chief couplings are given whole.", "Cooled in UppASD, the model ends in another collinear order, 6.2 meV per spin below this order. That gain is 16.6% of the cooled state's energy. In that state the Fe–Fe pairs at 5.44 Å that are parallel in this order have a mean cosine of −0.34, and the Mn–Mn pairs at 5.44 Å that are parallel in this order have a mean cosine of −0.34.", "In a classical Monte Carlo (UppASD) the cooled state orders at 301 K, against 387 K in mean field. Since that state isn't the collinear order that was calculated, neither of its temperatures is given as a value. Couplings from small turns may not hold so far from the calculated order, so they suggest only that turning some spins would lower it.", "The response is on a k-mesh of 729 points, with a smearing of 0.1 eV.", "A metal's distant couplings converge slowly. In our test on 142 metals of up to 16 atoms, by the force theorem, a k-mesh 1.5 times as fine, with the couplings faded out by 36 Å, changed the mean-field temperature by a median 1%. It changed those stiffnesses and magnon speeds that we would give as values by a median 3%, and one in ten by over 14%, and it reversed the order's stability against small turns in 9 of the metals.", "The remaining notes are on the crystal's structure and ground state.", "The crystal comes out as a metal with its U, which suits insulators: a U favours moments, and an order of charges or orbitals that would open a gap can be missed."]}, "run_times": {"this_property": ["r²SCAN single point (10 atoms, 5×5×5 k-mesh, spin-polarised, light settings): 6 s on 4 vCPUs (AMD EPYC).", "r²SCAN single point with exchange couplings (10 atoms, 9×9×9 k-mesh, spin-polarised): 10 min on 4 vCPUs (Intel Xeon).", "UppASD, classical Heisenberg Monte Carlo temperature scan with the model's ground state (2 spins and 1,020 couplings per cell, supercells of some thousands of spins): 9.0 min on 2 vCPUs (AMD EPYC).", "Together these used 60 vCPU-minutes."]}}